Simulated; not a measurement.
{"material": "amorphous Ta₀.₈Dy₀.₂O₂.₃ on 4H-SiC", "family": "amorphous insulators on GaN and silicon carbide", "design": {"channel": "4H-SiC", "host": "Ta", "guest": "Dy", "share": 0.2, "nitrogen": 0}, "what": "one periodic stack of amorphous Ta₀.₈Dy₀.₂O₂.₃ and 4H-SiC(0001), with two interfaces", "formula": "Dy6Ta24C120H24O81Si120", "method": "Quenched from the melt with the learned potential PET-MAD, and partly relaxed in r²SCAN (our DFT code) with the channel's inner planes held. The barriers use this stack's line-up, HSE06 edges for the channel, and dielectric-dependent PBE0 edges for the vibrating glass. The channel is two mirrored halves, whose backs are capped with hydrogen and face each other across a gap.", "check_against_measurements": {"summary": "Barriers for holes were compared with 18 photoemission values from three groups, mostly of simple oxides on GaN. A change of insulator within one group's values was 0.63 eV off, against 1.03 eV for predicting no change, but among the metal oxides alone it was hardly better than predicting no change. Barriers for electrons failed the same check (1.6 eV off, no better than no change), and oxynitrides, the interface's own dipole and the other properties are unchecked.", "properties": {"barrier for holes": {"bar": "missed, with an error in a change of 0.63 eV, where 0.5 was allowed and predicting no change gives 1.03", "least_change_taken_as_resolved": "0.65 eV"}}, "failed": {"barrier for electrons": "an error in a change of 1.63 eV, against a bar of 0.50 and 1.60 for predicting no change"}}, "known_limit": "Against 12 measured cases on GaN and SiC, ten of this method's conduction edges were within about 0.8 eV, as often high as low. MgO's was about 3 eV too low, and that of an oxide of Al and Ti 1.5 eV too high. So a change in the barrier for electrons between insulators was no better than predicting none. Where our DFT code holds a lanthanide's 4f shell in the core, it uses pslibrary's PAW files with an added f projector. That projector was set by agreement with VASP, so a repeat in VASP isn't wholly independent.", "caveats": ["The learned potential treated Dy as Y. DFT has Dy with its 4f shell in the core, so the edges leave out any 4f levels.", "By our own rule, a cell is partly crystallised if its cations' strongest Bragg peak is over half a perfect crystal's. Glassy ones have 0.15 to 0.4 of it, and some lie between.", "The hybrid's gaps of these glasses can miss those of real films by about 2 eV either way. Silica's is 9.9 eV against a measured 8.9 (Afanas'ev and Stesmans, 2000), and MgO's barriers on GaN are 2.3 eV for holes and 0.1 for electrons, against a measured 1.2 and 2.8 (Supardan and colleagues, 2019)."], "quench_ps": 13.8, "partly_crystallised": false, "strongest_bragg_peak_of_the_cations": 0.259, "barriers_ev": {"electrons": 0.1, "holes": 2.386}, "r2scan_gap_at_one_k_point_ev": 2.106, "largest_force_left_ev_angstrom": 0.088, "structure_from_learned_potential": {"lattice_angstrom": [[9.228, 5.328, 0.0], [-9.228, 5.328, 0.0], [0.0, 0.0, 47.017]], "sites_fractional": [["Si", 0.001, 0.5016, 0.5825], ["Si", 0.1753, 0.8343, 0.5841], ["Si", 0.0023, 0.0031, 0.5853], ["Si", 0.1654, 0.3312, 0.584], ["Si", 0.3349, 0.6653, 0.5816], ["Si", 0.3406, 0.1672, 0.5834], ["Si", 0.5028, 0.5051, 0.5811], ["Si", 0.6715, 0.8348, 0.5819], ["Si", 0.5026, 0.9987, 0.5823], ["Si", 0.6709, 0.3389, 0.5823], ["Si", 0.8329, 0.668, 0.5807], ["Si", 0.8309, 0.1681, 0.5839], ["C", 0.1683, 0.6668, 0.5694], ["C", 0.3368, 0.9999, 0.5695], ["C", 0.1705, 0.167, 0.5705], ["C", 0.332, 0.4979, 0.5693], ["C", 0.5027, 0.833, 0.5691], ["C", 0.5031, 0.3371, 0.5694], ["C", 0.6685, 0.6689, 0.5678], ["C", 0.8362, 0.0033, 0.57], ["C", 0.6661, 0.1681, 0.5696], ["C", 0.8366, 0.5028, 0.5684], ["C", 0.0054, 0.8359, 0.5714], ["C", 0.0001, 0.3337, 0.5704], ["Si", 0.1666, 0.6667, 0.5293], ["Si", 0.3336, 0.9999, 0.5294], ["Si", 0.1671, 0.1666, 0.5301], ["Si", 0.3324, 0.499, 0.5292], ["Si", 0.5006, 0.8335, 0.5291], ["Si", 0.5003, 0.3338, 0.5293], ["Si", 0.6669, 0.667, 0.5284], ["Si", 0.8341, 0.001, 0.5298], ["Si", 0.6664, 0.1667, 0.5295], ["Si", 0.8338, 0.5002, 0.5288], ["Si", 0.0017, 0.8345, 0.5301], ["Si", 1.0, 0.3331, 0.5298], ["C", 0.1667, 0.5, 0.516], ["C", 0.3333, 0.8333, 0.516], ["C", 0.1667, 1.0, 0.516], ["C", 0.3333, 0.3333, 0.516], ["C", 0.5, 0.6667, 0.516], ["C", 0.5, 0.1667, 0.516], ["C", 0.6667, 0.5, 0.516], ["C", 0.8333, 0.8333, 0.516], ["C", 0.6667, 1.0, 0.516], ["C", 0.8333, 0.3333, 0.516], ["C", 0.0, 0.6667, 0.516], ["C", 0.0, 0.1667, 0.516], ["Si", 0.1667, 0.5, 0.4757], ["Si", 0.3333, 0.8333, 0.4757], ["Si", 0.1667, 1.0, 0.4757], ["Si", 0.3333, 0.3333, 0.4757], ["Si", 0.5, 0.6667, 0.4757], ["Si", 0.5, 0.1667, 0.4757], ["Si", 0.6667, 0.5, 0.4757], ["Si", 0.8333, 0.8333, 0.4757], ["Si", 0.6667, 1.0, 0.4757], ["Si", 0.8333, 0.3333, 0.4757], ["Si", 0.0, 0.6667, 0.4757], ["Si", 0.0, 0.1667, 0.4757], ["C", 0.1667, 0.6667, 0.4623], ["C", 0.3333, 0.0, 0.4623], ["C", 0.1667, 0.1667, 0.4623], ["C", 0.3333, 0.5, 0.4623], ["C", 0.5, 0.8333, 0.4623], ["C", 0.5, 0.3333, 0.4623], ["C", 0.6667, 0.6667, 0.4623], ["C", 0.8333, 0.0, 0.4623], ["C", 0.6667, 0.1667, 0.4623], ["C", 0.8333, 0.5, 0.4623], ["C", 0.0, 0.8333, 0.4623], ["C", 0.0, 0.3333, 0.4623], ["Si", 0.1667, 0.6667, 0.4222], ["Si", 0.3333, 0.0, 0.4222], ["Si", 0.1667, 0.1667, 0.4222], ["Si", 0.3333, 0.5, 0.4222], ["Si", 0.5, 0.8333, 0.4222], ["Si", 0.5, 0.3333, 0.4222], ["Si", 0.6667, 0.6667, 0.4222], ["Si", 0.8333, 0.0, 0.4222], ["Si", 0.6667, 0.1667, 0.4222], ["Si", 0.8333, 0.5, 0.4222], ["Si", 0.0, 0.8333, 0.4222], ["Si", 0.0, 0.3333, 0.4222], ["C", 1.0, 0.5, 0.4089], ["C", 0.1667, 0.8333, 0.4089], ["C", 0.0, 0.0, 0.4089], ["C", 0.1667, 0.3333, 0.4089], ["C", 0.3333, 0.6667, 0.4089], ["C", 0.3333, 0.1667, 0.4089], ["C", 0.5, 0.5, 0.4089], ["C", 0.6667, 0.8333, 0.4089], ["C", 0.5, 1.0, 0.4089], ["C", 0.6667, 0.3333, 0.4089], ["C", 0.8333, 0.6667, 0.4089], ["C", 0.8333, 0.1667, 0.4089], ["Si", 1.0, 0.5, 0.3686], ["Si", 0.1667, 0.8333, 0.3686], ["Si", 0.0, 0.0, 0.3686], ["Si", 0.1667, 0.3333, 0.3686], ["Si", 0.3333, 0.6667, 0.3686], ["Si", 0.3333, 0.1667, 0.3686], ["Si", 0.5, 0.5, 0.3686], ["Si", 0.6667, 0.8333, 0.3686], ["Si", 0.5, 1.0, 0.3686], ["Si", 0.6667, 0.3333, 0.3686], ["Si", 0.8333, 0.6667, 0.3686], ["Si", 0.8333, 0.1667, 0.3686], ["C", 0.1667, 0.6667, 0.3552], ["C", 0.3333, 0.0, 0.3552], ["C", 0.1667, 0.1667, 0.3552], ["C", 0.3333, 0.5, 0.3552], ["C", 0.5, 0.8333, 0.3552], ["C", 0.5, 0.3333, 0.3552], ["C", 0.6667, 0.6667, 0.3552], ["C", 0.8333, 0.0, 0.3552], ["C", 0.6667, 0.1667, 0.3552], ["C", 0.8333, 0.5, 0.3552], ["C", 0.0, 0.8333, 0.3552], ["C", 0.0, 0.3333, 0.3552], ["H", 0.1667, 0.6667, 0.3325], ["H", 0.3333, 0.0, 0.3325], ["H", 0.1667, 0.1667, 0.3325], ["H", 0.3333, 0.5, 0.3325], ["H", 0.5, 0.8333, 0.3325], ["H", 0.5, 0.3333, 0.3325], ["H", 0.6667, 0.6667, 0.3325], ["H", 0.8333, 0.0, 0.3325], ["H", 0.6667, 0.1667, 0.3325], ["H", 0.8333, 0.5, 0.3325], ["H", 0.0, 0.8333, 0.3325], ["H", 0.0, 0.3333, 0.3325], ["Si", 0.0033, 0.5002, 0.0007], ["Si", 0.1681, 0.8294, 0.9984], ["Si", 0.9985, 0.9987, 0.9995], ["Si", 0.1635, 0.3359, 0.0004], ["Si", 0.3377, 0.6727, 0.0022], ["Si", 0.3304, 0.1665, 0.9983], ["Si", 0.5, 0.5014, 0.9997], ["Si", 0.6653, 0.8329, 0.0013], ["Si", 0.4997, 0.0053, 0.9981], ["Si", 0.6688, 0.3423, 0.9974], ["Si", 0.833, 0.6681, 0.0022], ["Si", 0.8352, 0.1701, 0.9998], ["C", 0.1681, 0.667, 0.014], ["C", 0.3307, 0.0001, 0.0124], ["C", 0.1648, 0.1677, 0.0126], ["C", 0.3341, 0.5018, 0.0133], ["C", 0.5025, 0.8396, 0.014], ["C", 0.4993, 0.3339, 0.0121], ["C", 0.6649, 0.6662, 0.0145], ["C", 0.833, 0.0009, 0.0129], ["C", 0.6678, 0.1727, 0.0115], ["C", 0.8355, 0.5014, 0.0132], ["C", 0.0028, 0.8344, 0.0129], ["C", 0.9993, 0.3341, 0.0145], ["Si", 0.1668, 0.667, 0.0538], ["Si", 0.3327, 1.0, 0.0527], ["Si", 0.1663, 0.1666, 0.053], ["Si", 0.3336, 0.5, 0.0536], ["Si", 0.5005, 0.835, 0.0538], ["Si", 0.5, 0.333, 0.0528], ["Si", 0.6659, 0.6662, 0.054], ["Si", 0.8334, 0.0004, 0.0533], ["Si", 0.6666, 0.1682, 0.0525], ["Si", 0.8333, 0.4994, 0.0534], ["Si", 0.0014, 0.8341, 0.0533], ["Si", 0.9998, 0.3334, 0.0539], ["C", 0.1667, 0.5, 0.0668], ["C", 0.3333, 0.8333, 0.0668], ["C", 0.1667, 1.0, 0.0668], ["C", 0.3333, 0.3333, 0.0668], ["C", 0.5, 0.6667, 0.0668], ["C", 0.5, 0.1667, 0.0668], ["C", 0.6667, 0.5, 0.0668], ["C", 0.8333, 0.8333, 0.0668], ["C", 0.6667, 1.0, 0.0668], ["C", 0.8333, 0.3333, 0.0668], ["C", 0.0, 0.6667, 0.0668], ["C", 0.0, 0.1667, 0.0668], ["Si", 0.1667, 0.5, 0.1071], ["Si", 0.3333, 0.8333, 0.1071], ["Si", 0.1667, 1.0, 0.1071], ["Si", 0.3333, 0.3333, 0.1071], ["Si", 0.5, 0.6667, 0.1071], ["Si", 0.5, 0.1667, 0.1071], ["Si", 0.6667, 0.5, 0.1071], ["Si", 0.8333, 0.8333, 0.1071], ["Si", 0.6667, 1.0, 0.1071], ["Si", 0.8333, 0.3333, 0.1071], ["Si", 0.0, 0.6667, 0.1071], ["Si", 0.0, 0.1667, 0.1071], ["C", 0.1667, 0.6667, 0.1205], ["C", 0.3333, 0.0, 0.1205], ["C", 0.1667, 0.1667, 0.1205], ["C", 0.3333, 0.5, 0.1205], ["C", 0.5, 0.8333, 0.1205], ["C", 0.5, 0.3333, 0.1205], ["C", 0.6667, 0.6667, 0.1205], ["C", 0.8333, 0.0, 0.1205], ["C", 0.6667, 0.1667, 0.1205], ["C", 0.8333, 0.5, 0.1205], ["C", 0.0, 0.8333, 0.1205], ["C", 0.0, 0.3333, 0.1205], ["Si", 0.1667, 0.6667, 0.1607], ["Si", 0.3333, 0.0, 0.1607], ["Si", 0.1667, 0.1667, 0.1607], ["Si", 0.3333, 0.5, 0.1607], ["Si", 0.5, 0.8333, 0.1607], ["Si", 0.5, 0.3333, 0.1607], ["Si", 0.6667, 0.6667, 0.1607], ["Si", 0.8333, 0.0, 0.1607], ["Si", 0.6667, 0.1667, 0.1607], ["Si", 0.8333, 0.5, 0.1607], ["Si", 0.0, 0.8333, 0.1607], ["Si", 0.0, 0.3333, 0.1607], ["C", 1.0, 0.5, 0.1739], ["C", 0.1667, 0.8333, 0.1739], ["C", 0.0, 0.0, 0.1739], ["C", 0.1667, 0.3333, 0.1739], ["C", 0.3333, 0.6667, 0.1739], ["C", 0.3333, 0.1667, 0.1739], ["C", 0.5, 0.5, 0.1739], ["C", 0.6667, 0.8333, 0.1739], ["C", 0.5, 1.0, 0.1739], ["C", 0.6667, 0.3333, 0.1739], ["C", 0.8333, 0.6667, 0.1739], ["C", 0.8333, 0.1667, 0.1739], ["Si", 1.0, 0.5, 0.2142], ["Si", 0.1667, 0.8333, 0.2142], ["Si", 0.0, 0.0, 0.2142], ["Si", 0.1667, 0.3333, 0.2142], ["Si", 0.3333, 0.6667, 0.2142], ["Si", 0.3333, 0.1667, 0.2142], ["Si", 0.5, 0.5, 0.2142], ["Si", 0.6667, 0.8333, 0.2142], ["Si", 0.5, 1.0, 0.2142], ["Si", 0.6667, 0.3333, 0.2142], ["Si", 0.8333, 0.6667, 0.2142], ["Si", 0.8333, 0.1667, 0.2142], ["C", 0.1667, 0.6667, 0.2276], ["C", 0.3333, 0.0, 0.2276], ["C", 0.1667, 0.1667, 0.2276], ["C", 0.3333, 0.5, 0.2276], ["C", 0.5, 0.8333, 0.2276], ["C", 0.5, 0.3333, 0.2276], ["C", 0.6667, 0.6667, 0.2276], ["C", 0.8333, 0.0, 0.2276], ["C", 0.6667, 0.1667, 0.2276], ["C", 0.8333, 0.5, 0.2276], ["C", 0.0, 0.8333, 0.2276], ["C", 0.0, 0.3333, 0.2276], ["H", 0.1667, 0.6667, 0.2504], ["H", 0.3333, 0.0, 0.2504], ["H", 0.1667, 0.1667, 0.2504], ["H", 0.3333, 0.5, 0.2504], ["H", 0.5, 0.8333, 0.2504], ["H", 0.5, 0.3333, 0.2504], ["H", 0.6667, 0.6667, 0.2504], ["H", 0.8333, 0.0, 0.2504], ["H", 0.6667, 0.1667, 0.2504], ["H", 0.8333, 0.5, 0.2504], ["H", 0.0, 0.8333, 0.2504], ["H", 0.0, 0.3333, 0.2504], ["O", 0.843, 0.9691, 0.9079], ["Ta", 0.8978, 0.0117, 0.7814], ["O", 0.819, 0.1716, 0.6185], ["O", 0.0465, 0.4897, 0.9154], ["O", 0.4979, 0.759, 0.661], ["O", 0.0577, 0.9639, 0.7755], ["O", 0.6777, 0.3815, 0.9628], ["O", 0.5907, 0.4076, 0.757], ["O", 0.3981, 0.366, 0.8063], ["O", 0.0732, 0.2336, 0.7928], ["O", 0.492, 0.0111, 0.9643], ["Ta", 0.4127, 0.3855, 0.7657], ["O", 0.5082, 0.4859, 0.6686], ["O", 0.2711, 0.3302, 0.7358], ["O", 0.3649, 0.172, 0.6177], ["Ta", 0.1166, 0.1929, 0.7125], ["O", 0.9933, 0.5124, 0.6178], ["O", 0.9456, 0.1083, 0.7419], ["O", 0.7462, 0.4258, 0.6681], ["Ta", 0.6419, 0.8412, 0.8349], ["O", 0.8557, 0.1843, 0.9655], ["O", 0.3828, 0.7127, 0.7225], ["O", 0.5847, 0.6131, 0.7185], ["Ta", 0.9585, 0.91, 0.9269], ["O", 0.006, 0.2786, 0.7001], ["O", 0.7637, 0.1283, 0.6732], ["Dy", 0.3392, 0.3227, 0.6423], ["Ta", 0.6968, 0.0205, 0.8929], ["O", 0.6336, 0.8211, 0.8728], ["O", 0.1563, 0.3429, 0.9657], ["Ta", 0.8763, 0.5601, 0.6409], ["O", 0.4147, 0.231, 0.9084], ["Ta", 0.2116, 0.9696, 0.7561], ["Ta", 0.5685, 0.7457, 0.7414], ["O", 0.4853, 0.4013, 0.8644], ["Ta", 0.091, 0.3878, 0.8132], ["O", 0.1712, 0.8063, 0.9636], ["O", 0.7502, 0.8431, 0.7616], ["O", 0.881, 0.709, 0.9183], ["Ta", 0.3598, 0.7785, 0.7993], ["O", 0.3501, 0.6878, 0.967], ["Ta", 0.4392, 0.4935, 0.8365], ["O", 0.0184, 0.4982, 0.9659], ["Ta", 0.8075, 0.1048, 0.7108], ["O", 0.4593, 0.577, 0.7681], ["O", 0.1682, 0.8117, 0.7259], ["Ta", 0.5667, 0.2116, 0.7452], ["O", 0.3205, 0.5683, 0.9232], ["O", 0.5535, 0.0981, 0.8936], ["O", 0.2104, 0.8323, 0.6186], ["Dy", 0.6296, 0.1756, 0.6475], ["O", 0.6101, 0.2016, 0.7852], ["O", 0.9976, 0.0119, 0.6194], ["O", 0.627, 0.6485, 0.8295], ["O", 0.2353, 0.72, 0.6746], ["Ta", 0.568, 0.2831, 0.8827], ["Dy", 0.9649, 0.8223, 0.697], ["O", 0.192, 0.5753, 0.796], ["O", 0.5965, 0.6081, 0.9181], ["Ta", 0.6576, 0.5025, 0.6979], ["O", 0.322, 0.1684, 0.9636], ["O", 0.2532, 0.7924, 0.9126], ["O", 0.9213, 0.0101, 0.6909], ["O", 0.6453, 0.9199, 0.7179], ["O", 0.7817, 0.0946, 0.7905], ["O", 0.427, 0.0158, 0.7334], ["Ta", 0.5103, 0.7044, 0.9378], ["O", 0.5025, 0.9865, 0.6178], ["O", 0.0019, 0.71, 0.6623], ["O", 0.6877, 0.3545, 0.6167], ["Ta", 0.7162, 0.5448, 0.9365], ["O", 0.5032, 0.5212, 0.6161], ["O", 0.1408, 0.0259, 0.7217], ["O", 0.5009, 0.5075, 0.9642], ["O", 0.6202, 0.2504, 0.8448], ["Dy", 0.3044, 0.3269, 0.9334], ["O", 0.7537, 0.704, 0.6701], ["O", 0.8986, 0.3322, 0.8224], ["O", 0.4391, 0.9756, 0.673], ["Dy", 0.3554, 0.0148, 0.9309], ["O", 0.5553, 0.3018, 0.709], ["Ta", 0.3392, 0.8416, 0.7065], ["O", 0.8195, 0.667, 0.9679], ["O", 0.4238, 0.6846, 0.8289], ["O", 0.2578, 0.8715, 0.7867], ["O", 0.7162, 0.4253, 0.9046], ["O", 0.831, 0.9158, 0.8176], ["Ta", 0.9805, 0.3069, 0.9349], ["O", 0.5278, 0.9448, 0.8207], ["O", 0.6507, 0.8131, 0.9668], ["O", 0.7378, 0.0662, 0.8524], ["Ta", 0.1867, 0.6457, 0.9373], ["O", 0.4826, 0.8242, 0.7705], ["O", 0.0907, 0.2472, 0.9164], ["Ta", 0.694, 0.1674, 0.8177], ["O", 0.9868, 0.9827, 0.9647], ["O", 0.8324, 0.6104, 0.7157], ["Dy", 0.9662, 0.1462, 0.6493], ["O", 0.8215, 0.2032, 0.9096], ["O", 0.3565, 0.1651, 0.763], ["Ta", 0.35, 0.8155, 0.6425], ["O", 0.1399, 0.9967, 0.9141], ["O", 0.2238, 0.4174, 0.842], ["O", 0.5527, 0.8721, 0.9185], ["O", 0.3396, 0.6719, 0.6163], ["O", 0.1852, 0.2091, 0.675], ["O", 0.1616, 0.3257, 0.6191], ["Ta", 0.5991, 0.6772, 0.6465], ["O", 0.8132, 0.6556, 0.6157], ["O", 0.7315, 0.2081, 0.7321], ["O", 0.6745, 0.8178, 0.6164]]}, "structure_after_r2scan": {"lattice_angstrom": [[9.228, 5.328, 0.0], [-9.228, 5.328, 0.0], [0.0, 0.0, 47.017]], "sites_fractional": [["Si", 0.0004, 0.4989, 0.5821], ["Si", 0.1721, 0.8317, 0.5839], ["Si", 0.0008, 0.9995, 0.5846], ["Si", 0.1652, 0.3288, 0.5839], ["Si", 0.3322, 0.6624, 0.5807], ["Si", 0.3367, 0.1649, 0.5834], ["Si", 0.5008, 0.5041, 0.5812], ["Si", 0.6701, 0.8335, 0.5815], ["Si", 0.4996, 0.9954, 0.5823], ["Si", 0.6678, 0.3338, 0.5826], ["Si", 0.8292, 0.6638, 0.5817], ["Si", 0.8306, 0.165, 0.584], ["C", 0.166, 0.6648, 0.569], ["C", 0.3345, 0.9982, 0.5697], ["C", 0.1682, 0.1643, 0.5702], ["C", 0.3302, 0.4956, 0.569], ["C", 0.5009, 0.8309, 0.5689], ["C", 0.5016, 0.3351, 0.5698], ["C", 0.6675, 0.6673, 0.568], ["C", 0.8353, 0.0014, 0.5697], ["C", 0.6649, 0.1647, 0.5699], ["C", 0.8341, 0.4995, 0.569], ["C", 0.0016, 0.8313, 0.5716], ["C", 0.9993, 0.3312, 0.5705], ["Si", 0.1661, 0.6664, 0.5291], ["Si", 0.3332, 0.9996, 0.5295], ["Si", 0.1668, 0.1662, 0.5299], ["Si", 0.3321, 0.4984, 0.529], ["Si", 0.5004, 0.8332, 0.529], ["Si", 0.5001, 0.3335, 0.5295], ["Si", 0.6669, 0.6667, 0.5286], ["Si", 0.834, 0.0008, 0.5296], ["Si", 0.6662, 0.1661, 0.5295], ["Si", 0.8334, 0.4999, 0.529], ["Si", 0.0008, 0.8333, 0.5301], ["Si", 0.9999, 0.3326, 0.5298], ["C", 0.1667, 0.5, 0.516], ["C", 0.3333, 0.8333, 0.516], ["C", 0.1667, 1.0, 0.516], ["C", 0.3333, 0.3333, 0.516], ["C", 0.5, 0.6667, 0.516], ["C", 0.5, 0.1667, 0.516], ["C", 0.6667, 0.5, 0.516], ["C", 0.8333, 0.8333, 0.516], ["C", 0.6667, 1.0, 0.516], ["C", 0.8333, 0.3333, 0.516], ["C", 0.0, 0.6667, 0.516], ["C", 0.0, 0.1667, 0.516], ["Si", 0.1667, 0.5, 0.4757], ["Si", 0.3333, 0.8333, 0.4757], ["Si", 0.1667, 1.0, 0.4757], ["Si", 0.3333, 0.3333, 0.4757], ["Si", 0.5, 0.6667, 0.4757], ["Si", 0.5, 0.1667, 0.4757], ["Si", 0.6667, 0.5, 0.4757], ["Si", 0.8333, 0.8333, 0.4757], ["Si", 0.6667, 1.0, 0.4757], ["Si", 0.8333, 0.3333, 0.4757], ["Si", 0.0, 0.6667, 0.4757], ["Si", 0.0, 0.1667, 0.4757], ["C", 0.1667, 0.6667, 0.4623], ["C", 0.3333, 0.0, 0.4623], ["C", 0.1667, 0.1667, 0.4623], ["C", 0.3333, 0.5, 0.4623], ["C", 0.5, 0.8333, 0.4623], ["C", 0.5, 0.3333, 0.4623], ["C", 0.6667, 0.6667, 0.4623], ["C", 0.8333, 0.0, 0.4623], ["C", 0.6667, 0.1667, 0.4623], ["C", 0.8333, 0.5, 0.4623], ["C", 0.0, 0.8333, 0.4623], ["C", 0.0, 0.3333, 0.4623], ["Si", 0.1667, 0.6667, 0.4222], ["Si", 0.3333, 0.0, 0.4222], ["Si", 0.1667, 0.1667, 0.4222], ["Si", 0.3333, 0.5, 0.4222], ["Si", 0.5, 0.8333, 0.4222], ["Si", 0.5, 0.3333, 0.4222], ["Si", 0.6667, 0.6667, 0.4222], ["Si", 0.8333, 0.0, 0.4222], ["Si", 0.6667, 0.1667, 0.4222], ["Si", 0.8333, 0.5, 0.4222], ["Si", 0.0, 0.8333, 0.4222], ["Si", 0.0, 0.3333, 0.4222], ["C", 1.0, 0.5, 0.4089], ["C", 0.1667, 0.8333, 0.4089], ["C", 0.0, 0.0, 0.4089], ["C", 0.1667, 0.3333, 0.4089], ["C", 0.3333, 0.6667, 0.4089], ["C", 0.3333, 0.1667, 0.4089], ["C", 0.5, 0.5, 0.4089], ["C", 0.6667, 0.8333, 0.4089], ["C", 0.5, 1.0, 0.4089], ["C", 0.6667, 0.3333, 0.4089], ["C", 0.8333, 0.6667, 0.4089], ["C", 0.8333, 0.1667, 0.4089], ["Si", 1.0, 0.5, 0.3686], ["Si", 0.1667, 0.8333, 0.3686], ["Si", 0.0, 0.0, 0.3686], ["Si", 0.1667, 0.3333, 0.3686], ["Si", 0.3333, 0.6667, 0.3686], ["Si", 0.3333, 0.1667, 0.3686], ["Si", 0.5, 0.5, 0.3686], ["Si", 0.6667, 0.8333, 0.3686], ["Si", 0.5, 1.0, 0.3686], ["Si", 0.6667, 0.3333, 0.3686], ["Si", 0.8333, 0.6667, 0.3686], ["Si", 0.8333, 0.1667, 0.3686], ["C", 0.1667, 0.6667, 0.3552], ["C", 0.3333, 0.0, 0.3552], ["C", 0.1667, 0.1667, 0.3552], ["C", 0.3333, 0.5, 0.3552], ["C", 0.5, 0.8333, 0.3552], ["C", 0.5, 0.3333, 0.3552], ["C", 0.6667, 0.6667, 0.3552], ["C", 0.8333, 0.0, 0.3552], ["C", 0.6667, 0.1667, 0.3552], ["C", 0.8333, 0.5, 0.3552], ["C", 0.0, 0.8333, 0.3552], ["C", 0.0, 0.3333, 0.3552], ["H", 0.1667, 0.6667, 0.3325], ["H", 0.3333, 0.0, 0.3325], ["H", 0.1667, 0.1667, 0.3325], ["H", 0.3333, 0.5, 0.3325], ["H", 0.5, 0.8333, 0.3325], ["H", 0.5, 0.3333, 0.3325], ["H", 0.6667, 0.6667, 0.3325], ["H", 0.8333, 0.0, 0.3325], ["H", 0.6667, 0.1667, 0.3325], ["H", 0.8333, 0.5, 0.3325], ["H", 0.0, 0.8333, 0.3325], ["H", 0.0, 0.3333, 0.3325], ["Si", 0.005, 0.5057, 0.0002], ["Si", 0.1631, 0.8367, 0.9991], ["Si", 0.9973, 0.9991, 0.9999], ["Si", 0.1635, 0.3345, 0.9997], ["Si", 0.3363, 0.6697, 0.0019], ["Si", 0.332, 0.1644, 0.9993], ["Si", 0.4951, 0.4977, 0.0018], ["Si", 0.6641, 0.8307, 0.0017], ["Si", 0.498, 0.0003, 0.999], ["Si", 0.6692, 0.3394, 0.999], ["Si", 0.8316, 0.6683, 0.0008], ["Si", 0.8342, 0.1682, 0.9996], ["C", 0.1695, 0.6719, 0.0132], ["C", 0.3316, 0.9999, 0.0133], ["C", 0.1652, 0.1676, 0.0124], ["C", 0.3298, 0.4995, 0.0142], ["C", 0.5009, 0.8358, 0.014], ["C", 0.4996, 0.3325, 0.0129], ["C", 0.6644, 0.6642, 0.0143], ["C", 0.8314, 0.0001, 0.0131], ["C", 0.667, 0.1698, 0.0117], ["C", 0.8361, 0.5031, 0.0129], ["C", 0.9973, 0.834, 0.0137], ["C", 0.9993, 0.3357, 0.0133], ["Si", 0.1674, 0.6681, 0.0535], ["Si", 0.3328, 0.9997, 0.0532], ["Si", 0.1663, 0.1667, 0.053], ["Si", 0.3321, 0.4994, 0.0539], ["Si", 0.4999, 0.834, 0.0538], ["Si", 0.5, 0.3326, 0.0533], ["Si", 0.6664, 0.666, 0.054], ["Si", 0.833, 1.0, 0.0534], ["Si", 0.6666, 0.1674, 0.0527], ["Si", 0.8339, 0.5003, 0.0533], ["Si", 0.9997, 0.8335, 0.0535], ["Si", 0.9999, 0.3338, 0.0534], ["C", 0.1667, 0.5, 0.0668], ["C", 0.3333, 0.8333, 0.0668], ["C", 0.1667, 1.0, 0.0668], ["C", 0.3333, 0.3333, 0.0668], ["C", 0.5, 0.6667, 0.0668], ["C", 0.5, 0.1667, 0.0668], ["C", 0.6667, 0.5, 0.0668], ["C", 0.8333, 0.8333, 0.0668], ["C", 0.6667, 1.0, 0.0668], ["C", 0.8333, 0.3333, 0.0668], ["C", 0.0, 0.6667, 0.0668], ["C", 0.0, 0.1667, 0.0668], ["Si", 0.1667, 0.5, 0.1071], ["Si", 0.3333, 0.8333, 0.1071], ["Si", 0.1667, 1.0, 0.1071], ["Si", 0.3333, 0.3333, 0.1071], ["Si", 0.5, 0.6667, 0.1071], ["Si", 0.5, 0.1667, 0.1071], ["Si", 0.6667, 0.5, 0.1071], ["Si", 0.8333, 0.8333, 0.1071], ["Si", 0.6667, 1.0, 0.1071], ["Si", 0.8333, 0.3333, 0.1071], ["Si", 0.0, 0.6667, 0.1071], ["Si", 0.0, 0.1667, 0.1071], ["C", 0.1667, 0.6667, 0.1205], ["C", 0.3333, 0.0, 0.1205], ["C", 0.1667, 0.1667, 0.1205], ["C", 0.3333, 0.5, 0.1205], ["C", 0.5, 0.8333, 0.1205], ["C", 0.5, 0.3333, 0.1205], ["C", 0.6667, 0.6667, 0.1205], ["C", 0.8333, 0.0, 0.1205], ["C", 0.6667, 0.1667, 0.1205], ["C", 0.8333, 0.5, 0.1205], ["C", 0.0, 0.8333, 0.1205], ["C", 0.0, 0.3333, 0.1205], ["Si", 0.1667, 0.6667, 0.1607], ["Si", 0.3333, 0.0, 0.1607], ["Si", 0.1667, 0.1667, 0.1607], ["Si", 0.3333, 0.5, 0.1607], ["Si", 0.5, 0.8333, 0.1607], ["Si", 0.5, 0.3333, 0.1607], ["Si", 0.6667, 0.6667, 0.1607], ["Si", 0.8333, 0.0, 0.1607], ["Si", 0.6667, 0.1667, 0.1607], ["Si", 0.8333, 0.5, 0.1607], ["Si", 0.0, 0.8333, 0.1607], ["Si", 0.0, 0.3333, 0.1607], ["C", 1.0, 0.5, 0.1739], ["C", 0.1667, 0.8333, 0.1739], ["C", 0.0, 0.0, 0.1739], ["C", 0.1667, 0.3333, 0.1739], ["C", 0.3333, 0.6667, 0.1739], ["C", 0.3333, 0.1667, 0.1739], ["C", 0.5, 0.5, 0.1739], ["C", 0.6667, 0.8333, 0.1739], ["C", 0.5, 1.0, 0.1739], ["C", 0.6667, 0.3333, 0.1739], ["C", 0.8333, 0.6667, 0.1739], ["C", 0.8333, 0.1667, 0.1739], ["Si", 1.0, 0.5, 0.2142], ["Si", 0.1667, 0.8333, 0.2142], ["Si", 0.0, 0.0, 0.2142], ["Si", 0.1667, 0.3333, 0.2142], ["Si", 0.3333, 0.6667, 0.2142], ["Si", 0.3333, 0.1667, 0.2142], ["Si", 0.5, 0.5, 0.2142], ["Si", 0.6667, 0.8333, 0.2142], ["Si", 0.5, 1.0, 0.2142], ["Si", 0.6667, 0.3333, 0.2142], ["Si", 0.8333, 0.6667, 0.2142], ["Si", 0.8333, 0.1667, 0.2142], ["C", 0.1667, 0.6667, 0.2276], ["C", 0.3333, 0.0, 0.2276], ["C", 0.1667, 0.1667, 0.2276], ["C", 0.3333, 0.5, 0.2276], ["C", 0.5, 0.8333, 0.2276], ["C", 0.5, 0.3333, 0.2276], ["C", 0.6667, 0.6667, 0.2276], ["C", 0.8333, 0.0, 0.2276], ["C", 0.6667, 0.1667, 0.2276], ["C", 0.8333, 0.5, 0.2276], ["C", 0.0, 0.8333, 0.2276], ["C", 0.0, 0.3333, 0.2276], ["H", 0.1667, 0.6667, 0.2504], ["H", 0.3333, 0.0, 0.2504], ["H", 0.1667, 0.1667, 0.2504], ["H", 0.3333, 0.5, 0.2504], ["H", 0.5, 0.8333, 0.2504], ["H", 0.5, 0.3333, 0.2504], ["H", 0.6667, 0.6667, 0.2504], ["H", 0.8333, 0.0, 0.2504], ["H", 0.6667, 0.1667, 0.2504], ["H", 0.8333, 0.5, 0.2504], ["H", 0.0, 0.8333, 0.2504], ["H", 0.0, 0.3333, 0.2504], ["O", 0.8307, 0.8921, 0.9139], ["Ta", 0.8904, 0.9626, 0.7811], ["O", 0.8211, 0.1648, 0.619], ["O", 0.0391, 0.4093, 0.9164], ["O", 0.4859, 0.739, 0.6595], ["O", 0.0522, 0.9173, 0.776], ["O", 0.6825, 0.3726, 0.9639], ["O", 0.5942, 0.3642, 0.7612], ["O", 0.38, 0.3153, 0.8082], ["O", 0.0603, 0.182, 0.795], ["O", 0.4888, 0.9913, 0.9651], ["Ta", 0.4163, 0.3509, 0.7685], ["O", 0.5545, 0.4851, 0.6654], ["O", 0.2716, 0.2975, 0.74], ["O", 0.3538, 0.17, 0.6178], ["Ta", 0.1233, 0.1754, 0.7137], ["O", 0.9932, 0.5048, 0.6177], ["O", 0.9379, 0.054, 0.743], ["O", 0.7514, 0.3964, 0.6695], ["Ta", 0.6324, 0.7809, 0.835], ["O", 0.8542, 0.1743, 0.9651], ["O", 0.3887, 0.6906, 0.7192], ["O", 0.5575, 0.5557, 0.7191], ["Ta", 0.9686, 0.8584, 0.9338], ["O", 0.0079, 0.2639, 0.711], ["O", 0.7788, 0.1154, 0.6747], ["Dy", 0.3512, 0.3313, 0.6424], ["Ta", 0.6955, 0.9512, 0.8939], ["O", 0.6388, 0.7618, 0.8734], ["O", 0.158, 0.339, 0.9641], ["Ta", 0.8617, 0.5322, 0.6399], ["O", 0.4131, 0.1764, 0.9093], ["Ta", 0.2085, 0.931, 0.7562], ["Ta", 0.563, 0.707, 0.7407], ["O", 0.4736, 0.3477, 0.8667], ["Ta", 0.0801, 0.3371, 0.815], ["O", 0.148, 0.8419, 0.9646], ["O", 0.7421, 0.7923, 0.7613], ["O", 0.9157, 0.6637, 0.9177], ["Ta", 0.3487, 0.7271, 0.7994], ["O", 0.3479, 0.6655, 0.9661], ["Ta", 0.4239, 0.4378, 0.8394], ["O", 0.0304, 0.5262, 0.9655], ["Ta", 0.8138, 0.0807, 0.7125], ["O", 0.4713, 0.5428, 0.7703], ["O", 0.1626, 0.7791, 0.7259], ["Ta", 0.5618, 0.1713, 0.7487], ["O", 0.3336, 0.5274, 0.9222], ["O", 0.5689, 0.0526, 0.8943], ["O", 0.2037, 0.8283, 0.6186], ["Dy", 0.6407, 0.1579, 0.6484], ["O", 0.5993, 0.1418, 0.7869], ["O", 0.9974, 0.0037, 0.6189], ["O", 0.6121, 0.5865, 0.8305], ["O", 0.224, 0.7072, 0.6729], ["Ta", 0.5651, 0.2231, 0.8843], ["Dy", 0.9583, 0.8057, 0.6972], ["O", 0.1829, 0.5233, 0.7969], ["O", 0.6097, 0.5637, 0.9216], ["Ta", 0.649, 0.4612, 0.6992], ["O", 0.3313, 0.1604, 0.9646], ["O", 0.2294, 0.7317, 0.9174], ["O", 0.9491, 0.0156, 0.6901], ["O", 0.6634, 0.8857, 0.7183], ["O", 0.7752, 0.0445, 0.7911], ["O", 0.4226, 0.9795, 0.7338], ["Ta", 0.5173, 0.6649, 0.9405], ["O", 0.4978, 0.9805, 0.6179], ["O", 0.976, 0.6824, 0.6625], ["O", 0.684, 0.3421, 0.6175], ["Ta", 0.7487, 0.5151, 0.9336], ["O", 0.5002, 0.5242, 0.6159], ["O", 0.1481, 0.0052, 0.7224], ["O", 0.4786, 0.4949, 0.9671], ["O", 0.6025, 0.1896, 0.845], ["Dy", 0.3323, 0.3076, 0.9333], ["O", 0.7637, 0.7552, 0.6713], ["O", 0.8865, 0.2769, 0.8246], ["O", 0.4397, 0.9585, 0.6733], ["Dy", 0.3331, 0.9651, 0.9338], ["O", 0.5501, 0.2677, 0.7115], ["Ta", 0.3348, 0.8163, 0.7055], ["O", 0.8273, 0.671, 0.9653], ["O", 0.4139, 0.632, 0.8297], ["O", 0.2548, 0.8272, 0.7864], ["O", 0.7189, 0.3749, 0.9037], ["O", 0.8155, 0.8546, 0.8166], ["Ta", 0.9856, 0.2292, 0.933], ["O", 0.5198, 0.8872, 0.8204], ["O", 0.6472, 0.801, 0.9672], ["O", 0.7252, 0.0024, 0.8524], ["Ta", 0.1821, 0.5722, 0.937], ["O", 0.4668, 0.7705, 0.7695], ["O", 0.1183, 0.1918, 0.9168], ["Ta", 0.6867, 0.1102, 0.8199], ["O", 0.9883, 0.9903, 0.9649], ["O", 0.8223, 0.5906, 0.7149], ["Dy", 0.9768, 0.1398, 0.6482], ["O", 0.8371, 0.1364, 0.9058], ["O", 0.3544, 0.1254, 0.7646], ["Ta", 0.3427, 0.8058, 0.6414], ["O", 0.1305, 0.949, 0.914], ["O", 0.2087, 0.3658, 0.8444], ["O", 0.5395, 0.8206, 0.9177], ["O", 0.3297, 0.6639, 0.6154], ["O", 0.2018, 0.2321, 0.677], ["O", 0.1646, 0.3205, 0.6191], ["Ta", 0.6145, 0.6866, 0.6461], ["O", 0.8016, 0.6421, 0.617], ["O", 0.7255, 0.1699, 0.7339], ["O", 0.6779, 0.8254, 0.6161]]}, "definitions": "The barrier for holes is the channel's valence edge less the insulator's, and that for electrons is the insulator's conduction edge less the channel's. By our own rule, the glass's valence edge passes over one filled level for every 20 anions, which in oxides usually puts it 0.2 to 0.7 eV under the highest, and with nitrogen can put it further. Its conduction edge passes over up to as many empty levels that are spread over fewer than ten atoms.", "run_times": ["r²SCAN and HSE06 on the channel's crystal in our DFT code (8 atoms): 8 s on 16 vCPUs (Intel Xeon).", "melt, quench and vibrations of the glass with PET-MAD, 6 runs (99 atoms): 904 to 1,791 s each on 4 vCPUs (AMD EPYC, Intel Xeon).", "r²SCAN relaxation of the glass in our DFT code, 6 runs (99 atoms): 197 to 873 s each on 16 vCPUs (Intel Xeon).", "levels of the glass in our DFT code, once with HSE06 and twice with dielectric-dependent PBE0, 6 runs (99 atoms): 336 to 474 s each on 16 vCPUs (Intel Xeon).", "melt and quench of the insulator on the channel with PET-MAD, 10 runs (279 atoms): 509 to 1,966 s each on 16 vCPUs (AMD EPYC, Intel Xeon).", "r²SCAN relaxation of the stack in our DFT code, 10 runs (375 atoms): 226 to 794 s each on 16 vCPUs (Intel Xeon)."]}